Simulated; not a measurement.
{"formula": "V12MoAu3", "space_group": "Pmmm", "property": "Bader charges", "method": {"name": "r²SCAN, with Bader's analysis of the density", "program": "our DFT code", "known_error": "In our tests on over 100 crystals, our DFT code's and VASP's mean charges of an element differed by 0.01 e in the median, and by about 0.3 e at most, in perchlorates, where our DFT code's match a calculation with all the electrons."}, "notes": ["Sites are numbered by element in the order of the structure's list, and are given only where an element's atoms differ by 0.05 e or more.", "A Bader charge is not an oxidation state: in a salt it's usually smaller, and in an alloy it also counts how the atoms share the space.", "Our own script averages the atoms' charges, and gives any maximum of the density on a bond between two like atoms of a non-metal or metalloid to those atoms.", "Electrons between the atoms, as in an electride, count as an atom's unless the density has a maximum there.", "The values leave out spin–orbit coupling.", "The remaining notes are on the crystal's structure and ground state.", "r²SCAN can give a metal moments that are too large, or that the real one lacks, and can choose the wrong order."], "caution": "The crystal's structure or ground state is in some doubt; see the notes after the results.", "values": {"mean_charges_e": {"V": 0.62, "Mo": -1.38, "Au": -2.04}, "charges_of_unlike_sites_e": {"V1": 0.57, "V2": 0.69, "V3": 0.59, "V4": 0.68, "V5": 0.6}, "mean_basin_volumes_Å3": {"V": 11.7, "Mo": 20.5, "Au": 22.6}}, "structure": {"cell": {"a": 4.853, "b": 4.853, "c": 9.692}, "sites": [["V", "2m", 0, 0.2562, 0], ["V", "2n", 0, 0.2493, 0.5], ["V", "2s", 0.5, 0, 0.1238], ["V", "2s", 0.5, 0, 0.3751], ["V", "4x", 0.2547, 0.5, 0.2445], ["Mo", "1f", 0.5, 0.5, 0], ["Au", "1h", 0.5, 0.5, 0.5], ["Au", "2q", 0, 0, 0.2485]], "relaxed_in": "r²SCAN", "starting_structure": "a calculated one from the Alexandria database"}, "ground_state": {"method": "r²SCAN", "program": "our DFT code", "energy_above_hull_meV_per_atom": 22, "magnetic_order": "antiferromagnetic"}, "notes_on_the_results": {"notes": ["The remaining notes are on the crystal's structure and ground state.", "In its magnetic order, a distortion shifts atoms by up to 0.01 Å, which is averaged out in the structure that is given."]}, "run_times": {"this_property": ["Our DFT code, r²SCAN single point with Bader charges (16 atoms, 384 k-points, spin-polarised): 9.1 min on 16 vCPUs (Intel Xeon)."]}}